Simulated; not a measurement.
{"formula": "LiNd2OsO6", "space_group": "P2_1/c", "property": "altermagnetism and spin splitting", "method": {"name": "r²SCAN", "program": "our DFT code", "known_error": "Its classing of a given order agreed with a second analysis for all 137 antiferromagnets in our tests, so it is as sure as the calculated order and structure."}, "notes": ["These values belong to the calculated collinear order, which may well not be the real one, and another order would have others.", "The class leaves out the moments of the 4f electrons that are held in the core, and so holds only while those have no order of their own.", "The values leave out spin–orbit coupling.", "The remaining notes are on the crystal's structure and ground state.", "Nd is calculated as trivalent, with its 4f electrons held in the core, so their moment and levels are left out. Its PAW file is pslibrary's, regenerated with an added f projector that was set by agreement with VASP.", "With spin–orbit coupling a gap in r²SCAN is usually too narrow, so it needn't be nearer the real one than the gap without.", "The ground state's values with spin–orbit coupling are our DFT code's without it, plus the changes that VASP finds in r²SCAN, since our DFT code can't add it with our PAW files that hold 4f electrons in the core.", "The magnetic orders were compared without spin–orbit coupling, which is strong on Os, and can change which is lowest.", "r²SCAN can choose the wrong magnetic order, or give one to a crystal that really has none."], "caution": "The crystal's structure or ground state is in some doubt; see the notes after the results.", "structure": {"cell": {"a": 5.438, "b": 5.763, "c": 9.421, "beta": 124.72}, "sites": [["Li", "2a", 0, 0, 0], ["Nd", "4e", 0.2328, 0.0677, 0.7489], ["Os", "2d", 0.5, 0, 0.5], ["O", "4e", 0.1597, 0.1878, 0.4535], ["O", "4e", 0.2656, 0.7131, 0.4488], ["O", "4e", 0.3502, 0.0285, 0.2559]], "relaxed_in": "r²SCAN", "starting_structure": "a calculated one from the Materials Project"}, "values": {"is_altermagnet_without_4f_moments": false, "largest_spin_moment_within_a_sphere_without_4f_moments_μB": 1.34, "best_other_order_less_best_altermagnet_meV_per_magnetic_atom": -1.6}, "ground_state": {"method": "r²SCAN", "program": "our DFT code", "energy_above_hull_meV_per_atom": 0, "magnetic_order_without_4f_moments": "antiferromagnetic"}, "notes_on_the_results": {"notes": ["In the calculated order, spins are opposed in all of the Os–Os pairs at 5.44 Å and in half at 5.52 Å. The real crystal's pattern can be another.", "It isn't an altermagnet, since a translation takes one spin's atoms to the other's, which makes the two spins' bands the same at every k-point. Of the orders that were searched, the best altermagnet lies 1.6 meV per Os higher. That compares the best order of each sort on the structure and k-points of the search's rougher runs, and so leaves out what each gains by relaxing.", "The remaining notes are on the crystal's structure and ground state.", "The ground state's band edges weren't searched for again with spin–orbit coupling, so its gap with that may be too wide.", "Without a U, the gap in r²SCAN of a compound with moments on an open d shell can be several times too narrow."]}}